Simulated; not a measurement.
{"material": "amorphous SiO₂/largely crystalline HfO₂ with an oxide layer of 50% Al and 50% Zr", "family": "dipole layers between amorphous silica and largely crystalline hafnia", "design": {"dopant": "Al", "codopant": "Zr", "share": 50}, "added_cations_1e14_per_cm2": {"Al": 3.63, "Zr": 3.63}, "method": "Learned potentials made this structure. NEP89 quenched the two films, and PET-MAD relaxed them, and then, with every mass set to 25 u, melted the middle of the stack at 5000 K, held it at 3200 K for 4.5 ps, cooled it to 1400 K in 9 ps and then to 100 K, and relaxed it. r²SCAN at 500 eV (PAW, Γ point, dipole correction) then relaxed it for up to 12 steps, towards 0.12 eV/Å. Atoms tagged 0 stayed where the potentials put them, and those tagged 2 moved as one body. The undoped stacks' and crystalline oxides' values were calculated beforehand in the DFT code, with the same PAW files. A threshold shift is the vacuum step of a blank, which is the same stack with a layer of HfO₂, less this stack's.", "check_against_measurements": "This method missed its check: for six elements, differences between mean shifts were 0.32 V off, where 0.25 was allowed and predicting no change gives 0.44. That supports a large change's direction, and not its size. The other quantities are unchecked. Measured with Al alone, in other stacks: +40 mV for each 10¹⁴/cm² (Suarez-Segovia et al., IEEE Electron Device Letters), and +0.12 V for 0.56 nm of its oxide (Zheng et al., IEEE Transactions on Electron Devices, 2022). No measured shift was compared for Zr.", "limits": "There is no silicon channel, gate metal or fixed charge, and the layer was put at the interface by hand. The potentials have no explicit long-range electrostatics. PET-MAD's energies favour large dipoles more than r²SCAN's do, so it probably exaggerates differences between layers. The slab's free faces can set its gap. The melt's height is fixed by an assumed volume for each oxide, which the added thickness mostly repeats.", "note": "This is one small glass. Its step scatters from glass to glass by 0.6 to 1.2 V, depending on the layer, so only the mean of many is a prediction. A state's shares are as the DFT code divides it among the atoms, and another division would give other shares.", "zero_of_the_shifts": "The blank only adds HfO₂ to HfO₂, which should shift nothing, yet its vacuum step lies 0.26 ± 0.05 V from that of the stack with no layer, for an unknown cause. So the zero of these shifts is unsure by about that much, and those from the blank were mostly more negative than the measured ones.", "threshold_shift_of_all_cells_V": {"mean": 0.092, "standard_error": 0.076, "cells": 128, "mean_from_the_stack_with_no_layer": 0.357}, "r2SCAN": {"vacuum_step_hafnia_less_silica_eV": -1.832, "slab_gap_eV": 4.263, "highest_filled_state_shares": {"O": 0.94, "Si": 0.0, "Hf": 0.05, "Zr": 0.0, "Al": 0.0}, "lowest_empty_state_shares": {"O": 0.4, "Si": 0.0, "Hf": 0.58, "Zr": 0.02, "Al": 0.0}, "threshold_shift_V": 0.056, "largest_force_left_eV_per_angstrom": 0.086, "dopants": {"Al": {"effective_coordination_number": 4.01, "oxygen_bond_angstrom": 1.795, "share_of_its_oxygens_on_Si": 0.21, "share_of_its_oxygens_on_Hf": 0.79}, "Zr": {"effective_coordination_number": 4.69, "oxygen_bond_angstrom": 2.048, "share_of_its_oxygens_on_Si": 0.29, "share_of_its_oxygens_on_Hf": 0.59}}, "Si_O_Si_bridges": 41, "oxygens_on_one_Si": 14, "O_O_bonds": 0}, "structure_from_the_learned_potentials": {"cell_angstrom": [10.5, 10.5, 29.0], "elements": "O O Si O Si Si Si O O O O Si O O O O O O O Si O Si O Si O Si Si O O Si O Si O O O O O Si O O Si O Si Si O O Si O O O O Si Si O O O Si O Si O O O O O O O O Si O Si Si O O O O O Hf O O Hf Hf Hf O O Hf O O O O O Hf O O Hf Hf Hf Hf O O O O O Hf O Hf O O O Hf O O O O O O O Hf Hf Hf Hf Hf O Hf Hf O O O O O O Hf O O Hf O O O Hf O O Hf O O O O Zr O O Zr O O Al O O O O O Al Zr O Al O Al O Zr O", "tags": "1010111001001001011010101001001001000011101110100000010011100111011000101121211111112112222112121211112112212112222211111121211111112111122111111111111111111111111111", "positions_angstrom": [[3.428, 1.236, 9.828], [4.858, 1.587, 7.505], [3.59, 7.497, 9.932], [4.294, 5.002, 6.583], [10.009, 3.196, 11.823], [3.607, 10.473, 10.825], [2.919, 2.556, 15.893], [9.667, 4.363, 5.988], [8.791, 8.791, 8.131], [9.25, 3.993, 13.015], [9.619, 6.216, 7.651], [8.195, 3.984, 6.608], [2.403, 6.586, 10.6], [8.882, 0.385, 5.036], [7.023, 5.058, 6.252], [9.542, 3.865, 10.438], [2.601, 3.229, 5.772], [10.216, 9.562, 11.54], [9.587, 1.622, 11.941], [2.325, 1.642, 5.873], [8.324, 3.463, 15.374], [7.65, 1.052, 5.882], [6.143, 9.037, 15.19], [9.894, 7.629, 8.387], [6.113, 8.552, 12.588], [5.708, 5.776, 6.84], [1.197, 8.036, 6.112], [0.603, 7.254, 12.406], [0.794, 8.129, 7.709], [0.125, 5.529, 6.557], [3.18, 9.05, 10.18], [8.999, 10.402, 8.137], [2.305, 1.253, 7.476], [7.047, 3.059, 10.635], [0.942, 1.291, 5.13], [7.701, 0.554, 7.434], [5.988, 5.991, 8.428], [3.509, 1.893, 8.382], [7.714, 10.302, 11.49], [6.822, 8.227, 10.025], [6.36, 6.646, 9.846], [0.524, 9.231, 5.259], [6.463, 9.33, 11.198], [2.144, 6.854, 12.19], [5.87, 1.127, 13.475], [8.339, 3.732, 8.205], [9.273, 4.507, 14.541], [3.242, 3.494, 8.392], [4.696, 9.592, 6.948], [5.389, 7.23, 6.178], [7.774, 2.646, 5.829], [4.857, 0.524, 6.247], [4.173, 8.086, 6.856], [7.525, 5.585, 10.266], [3.883, 7.493, 8.35], [3.593, 0.827, 5.264], [8.04, 4.052, 9.823], [4.127, 3.214, 12.05], [9.984, 7.953, 11.48], [1.544, 5.079, 7.217], [6.196, 0.616, 5.349], [1.093, 3.312, 12.015], [5.236, 10.34, 10.927], [10.082, 7.428, 9.964], [0.556, 6.672, 5.491], [9.288, 0.542, 9.571], [8.382, 5.91, 14.652], [10.387, 0.167, 5.616], [2.803, 8.039, 5.995], [2.924, 4.26, 6.987], [9.216, 0.275, 11.154], [10.269, 0.291, 7.227], [5.074, 2.707, 20.794], [8.58, 1.189, 21.094], [6.152, 4.51, 22.14], [7.898, 9.692, 19.646], [1.877, 6.257, 23.117], [2.689, 6.164, 21.268], [3.863, 9.981, 14.59], [9.105, 4.637, 19.155], [6.078, 5.199, 18.498], [2.63, 3.621, 13.15], [2.791, 0.338, 12.154], [8.598, 7.898, 21.168], [9.562, 1.008, 22.894], [9.198, 2.707, 18.509], [3.476, 1.008, 19.228], [6.15, 1.01, 22.147], [8.348, 2.758, 23.241], [3.207, 8.008, 23.078], [7.04, 6.262, 21.522], [7.526, 6.415, 19.458], [10.259, 6.476, 19.05], [1.878, 9.754, 23.12], [4.034, 8.004, 21.163], [7.041, 2.759, 21.522], [1.982, 2.736, 19.188], [8.346, 6.252, 23.237], [7.012, 3.853, 19.633], [8.22, 8.32, 17.139], [10.397, 9.339, 18.704], [2.65, 7.934, 19.509], [9.564, 4.508, 22.882], [0.248, 4.765, 15.094], [5.2, 0.743, 17.925], [3.203, 1.006, 23.068], [0.126, 2.75, 22.178], [5.898, 6.607, 14.293], [7.041, 9.76, 21.525], [8.665, 4.604, 21.147], [2.178, 5.758, 17.42], [8.346, 9.754, 23.247], [0.125, 6.256, 22.181], [0.124, 9.754, 22.19], [6.15, 8.01, 22.149], [0.838, 4.503, 23.954], [4.154, 4.453, 21.276], [4.17, 0.977, 21.297], [4.578, 8.094, 14.007], [7.66, 2.524, 17.11], [1.792, 5.95, 15.575], [5.973, 6.597, 16.985], [9.563, 8.008, 22.89], [8.872, 7.971, 19.066], [3.205, 4.51, 23.066], [3.212, 7.487, 15.38], [2.41, 9.768, 17.308], [2.648, 9.804, 21.23], [0.731, 7.746, 16.051], [5.134, 6.206, 20.421], [1.793, 5.997, 19.287], [5.1, 9.721, 20.661], [0.837, 1.008, 23.964], [9.233, 0.715, 19.078], [8.84, 9.157, 14.505], [3.071, 4.086, 15.247], [0.672, 4.212, 19.526], [1.876, 2.755, 23.115], [0.836, 8.002, 23.962], [9.163, 0.616, 17.013], [1.894, 9.848, 19.144], [3.347, 4.416, 19.359], [4.154, 1.552, 16.212], [2.637, 2.704, 21.24], [3.161, 8.012, 12.64], [7.661, 7.741, 13.816], [5.858, 3.774, 16.991], [2.0, 2.634, 17.202], [6.583, 5.033, 15.45], [5.42, 9.363, 17.802], [0.753, 1.097, 19.513], [5.463, 0.391, 14.983], [6.868, 1.418, 18.73], [8.58, 7.524, 12.122], [4.911, 6.781, 10.612], [7.982, 4.855, 17.477], [6.114, 3.987, 13.868], [6.424, 8.334, 16.838], [5.999, 2.725, 12.394], [1.188, 9.956, 14.833], [2.183, 8.868, 15.858], [6.507, 1.049, 16.263], [2.415, 0.248, 13.833], [2.331, 1.94, 14.423], [9.851, 9.427, 16.084], [2.386, 5.646, 13.271]]}, "structure_after_r2SCAN": {"cell_angstrom": [10.5, 10.5, 29.0], "elements": "O O Si O Si Si Si O O O O Si O O O O O O O Si O Si O Si O Si Si O O Si O Si O O O O O Si O O Si O Si Si O O Si O O O O Si Si O O O Si O Si O O O O O O O O Si O Si Si O O O O O Hf O O Hf Hf Hf O O Hf O O O O O Hf O O Hf Hf Hf Hf O O O O O Hf O Hf O O O Hf O O O O O O O Hf Hf Hf Hf Hf O Hf Hf O O O O O O Hf O O Hf O O O Hf O O Hf O O O O Zr O O Zr O O Al O O O O O Al Zr O Al O Al O Zr O", "tags": "1010111001001001011010101001001001000011101110100000010011100111011000101121211111112112222112121211112112212112222211111121211111112111122111111111111111111111111111", "positions_angstrom": [[3.494, 1.174, 9.815], [4.858, 1.587, 7.505], [3.656, 7.454, 9.94], [4.294, 5.002, 6.583], [10.182, 3.134, 11.788], [3.71, 10.418, 10.823], [3.318, 2.431, 15.9], [9.667, 4.363, 5.988], [8.791, 8.791, 8.131], [9.557, 3.995, 13.009], [9.619, 6.216, 7.651], [8.195, 3.984, 6.608], [2.518, 6.499, 10.621], [8.882, 0.385, 5.036], [7.023, 5.058, 6.252], [9.657, 3.821, 10.424], [2.601, 3.229, 5.772], [10.318, 9.543, 11.518], [9.648, 1.596, 11.943], [2.325, 1.642, 5.873], [8.647, 3.34, 15.352], [7.65, 1.052, 5.882], [6.475, 8.868, 15.233], [9.894, 7.629, 8.387], [6.313, 8.459, 12.613], [5.708, 5.776, 6.84], [1.197, 8.036, 6.112], [0.79, 7.272, 12.398], [0.794, 8.129, 7.709], [0.125, 5.529, 6.557], [3.219, 8.991, 10.237], [8.999, 10.402, 8.137], [2.305, 1.253, 7.476], [7.189, 2.97, 10.636], [0.942, 1.291, 5.13], [7.701, 0.554, 7.434], [5.988, 5.991, 8.428], [3.509, 1.893, 8.382], [7.81, 10.254, 11.493], [6.938, 8.163, 10.035], [6.434, 6.599, 9.842], [0.524, 9.231, 5.259], [6.582, 9.253, 11.216], [2.303, 6.758, 12.219], [6.118, 0.977, 13.48], [8.339, 3.732, 8.205], [9.577, 4.422, 14.557], [3.242, 3.494, 8.392], [4.696, 9.592, 6.948], [5.389, 7.23, 6.178], [7.774, 2.646, 5.829], [4.857, 0.524, 6.247], [4.173, 8.086, 6.856], [7.581, 5.518, 10.251], [3.883, 7.493, 8.35], [3.593, 0.827, 5.264], [8.14, 4.002, 9.828], [4.302, 3.085, 12.108], [10.138, 7.925, 11.472], [1.544, 5.079, 7.217], [6.196, 0.616, 5.349], [1.278, 3.132, 11.967], [5.336, 10.239, 10.918], [10.167, 7.409, 9.95], [0.556, 6.672, 5.491], [9.324, 0.536, 9.566], [8.651, 5.798, 14.69], [10.387, 0.167, 5.616], [2.803, 8.039, 5.995], [2.924, 4.26, 6.987], [9.3, 0.245, 11.144], [10.269, 0.291, 7.227], [5.613, 2.534, 20.857], [9.125, 1.038, 21.136], [6.698, 4.339, 22.193], [8.418, 9.541, 19.704], [2.423, 6.085, 23.17], [3.231, 5.993, 21.331], [4.184, 9.842, 14.618], [9.631, 4.46, 19.206], [6.615, 5.024, 18.541], [2.779, 3.478, 13.156], [2.97, 0.256, 12.204], [9.143, 7.736, 21.217], [10.108, 0.836, 22.948], [9.7, 2.532, 18.54], [3.991, 0.845, 19.277], [6.696, 0.838, 22.201], [8.894, 2.586, 23.295], [3.753, 7.837, 23.132], [7.586, 6.091, 21.575], [8.061, 6.25, 19.51], [10.774, 6.315, 19.126], [2.423, 9.582, 23.174], [4.568, 7.832, 21.218], [7.587, 2.588, 21.576], [2.522, 2.575, 19.247], [8.892, 6.081, 23.29], [7.541, 3.694, 19.705], [8.637, 8.171, 17.21], [10.906, 9.184, 18.78], [3.17, 7.759, 19.568], [10.11, 4.337, 22.935], [0.546, 4.646, 15.146], [5.677, 0.613, 17.93], [3.749, 0.834, 23.121], [0.672, 2.579, 22.232], [6.153, 6.458, 14.311], [7.586, 9.588, 21.578], [9.212, 4.436, 21.202], [2.565, 5.58, 17.474], [8.892, 9.582, 23.301], [0.671, 6.084, 22.234], [0.67, 9.582, 22.243], [6.696, 7.838, 22.202], [1.383, 4.332, 24.008], [4.698, 4.28, 21.333], [4.714, 0.804, 21.354], [4.842, 7.96, 14.026], [8.158, 2.354, 17.129], [2.127, 5.792, 15.644], [6.428, 6.427, 17.03], [10.108, 7.837, 22.944], [9.379, 7.812, 19.112], [3.751, 4.338, 23.12], [3.527, 7.314, 15.428], [2.897, 9.582, 17.364], [3.185, 9.631, 21.284], [1.072, 7.595, 16.133], [5.676, 6.037, 20.485], [2.293, 5.826, 19.36], [5.64, 9.545, 20.733], [1.383, 0.837, 24.017], [9.777, 0.559, 19.127], [9.164, 8.971, 14.526], [3.41, 3.965, 15.242], [1.198, 4.031, 19.599], [2.422, 2.584, 23.168], [1.382, 7.831, 24.015], [9.595, 0.459, 17.061], [2.409, 9.675, 19.198], [3.876, 4.26, 19.405], [4.577, 1.431, 16.177], [3.182, 2.534, 21.295], [3.377, 7.849, 12.71], [7.897, 7.624, 13.841], [6.319, 3.616, 17.04], [2.472, 2.493, 17.257], [6.867, 4.854, 15.43], [5.889, 9.229, 17.864], [1.282, 0.944, 19.568], [5.792, 0.277, 15.019], [7.329, 1.282, 18.739], [8.756, 7.441, 12.125], [4.997, 6.766, 10.616], [8.489, 4.648, 17.545], [6.416, 3.828, 13.848], [6.838, 8.171, 16.882], [6.185, 2.567, 12.386], [1.532, 9.804, 14.925], [2.534, 8.703, 15.935], [6.935, 0.904, 16.254], [2.722, 0.116, 13.898], [2.632, 1.81, 14.485], [10.196, 9.257, 16.083], [2.5, 5.504, 13.261]]}, "run_times": ["melt and quench of 2 cells with the learned potential PET-MAD, 64 runs (166 atoms): 2,160 to 4,729 s each on 4 vCPUs (Intel Xeon).", "r²SCAN relaxation, 128 runs (166 atoms): 83 to 837 s each on 16 vCPUs (AMD EPYC, Intel Xeon).", "HSE06 single point, 4 runs (166 atoms): 379 to 714 s each on 16 vCPUs (AMD EPYC, Intel Xeon)."]}